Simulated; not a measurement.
{"formula": "Mn4InGeC2", "space_group": "P-6m2", "property": "magnetic ground state among collinear orders", "method": {"name": "r²SCAN", "program": "dft", "known_error": "On metals of V to Ni other than oxides and halides in our tests, it told rightly whether a magnet has a net moment or is an antiferromagnet in 82 of 96, made strong magnets' net moments 14% too large on average, and gave moments to 13 of 22 that have no magnetic order. Its competing phases and elements may have used any of our builds. Put on one zero, their energies agreed within 0.13 meV per atom in nine of ten, but about one magnetic run in fifty ended in another state."}, "notes": ["The moments are spins alone, and a site's is that within a sphere whose radius is about 0.4 of its atom's shortest bond.", "A label such as Mn1 counts that element's sites, in the structure's order.", "Plain r²SCAN's moments in the antiferromagnetic metals that we tested were about right where the measured ones are large, but 1 to 2 μB too high where those are about 2 μB or less. Plain r²SCAN also gives moments, small or large, to many metals that have no magnetic order."], "caution": "Some of these results are doubtful; see the notes after them.", "values": {"magnetic_order": "antiferromagnetic", "kind_of_order_is_decided_in_this_method": false, "net_moment_μB_per_formula_unit": 0.0, "site_moments_μB": {"Mn1": [2.34, -2.34], "Mn2": [2.28, -2.28], "C": [0.04, -0.04]}, "list_of_orders": [{"order": "the ground state's order (spins opposed in all of the Mn1–Mn2 pairs at 2.65 Å, all of the Mn1–Mn1 pairs at 3.77 Å and all of the Mn2–Mn2 pairs at 4.58 Å)", "energy_meV_per_magnetic_atom": -24}, {"order": "spins opposed in half of the Mn1–Mn2 pairs at 2.65 Å, none of the Mn1–Mn1 pairs at 3.77 Å and all of the Mn2–Mn2 pairs at 4.58 Å", "energy_meV_per_magnetic_atom": -19.8}, {"order": "spins opposed in all of the Mn1–Mn2 pairs at 2.65 Å, none of the Mn1–Mn1 pairs at 3.77 Å and all of the Mn2–Mn2 pairs at 4.58 Å", "energy_meV_per_magnetic_atom": -16.4}, {"order": "parallel spins", "energy_meV_per_magnetic_atom": 0}]}, "structure": {"cell": {"a": 3.014, "c": 12.339}, "sites": [["Mn", "2g", 0, 0, 0.3497], ["Mn", "2h", "1/3", "2/3", 0.1853], ["In", "1a", 0, 0, 0], ["Ge", "1d", "1/3", "2/3", 0.5], ["C", "2i", "2/3", "1/3", 0.2619]], "relaxed_in": "r²SCAN", "starting_structure": "a calculated one from the Open Quantum Materials Database"}, "ground_state": {"method": "r²SCAN", "program": "dft", "energy_above_hull_meV_per_atom": 64}, "notes_on_the_results": {"notes": ["By their coarse meshes of k-points, the list's energies can be several meV off.", "The magnetic order is undecided, since the lowest states are too close to rank with confidence. One of them has a net moment of 4.8 μB per formula unit, and the values are for another. Spins are opposed in all of the Mn1–Mn2 pairs at 2.67 Å and in none of the Mn1–Mn1 pairs at 3.01 Å. The spins form alternating (001) layers, 2.0 to 4.6 Å apart.", "This is the lowest state found from 24 collinear starts. The list's distances and energies, per Mn, are from rougher runs with fewer k-points, on the structure relaxed from parallel spins. With the two compared states relaxed and with the full k-points, this state lies 32 meV per Mn below parallel spins. The list leaves out further states, from −12.7 up."]}}